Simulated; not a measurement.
{"formula": "K2PaNbO6", "space_group": "P4mm", "property": "relaxed structure and formation energy", "method": {"name": "r²SCAN", "program": "dft", "known_error": "On compounds of Pa to Cm in our tests, with or without rVV10, it missed over 50 measured formation enthalpies by 0.07 to 0.08 eV per atom and 147 volumes by 2.2% on average. Its competing phases and elements may have used any of our builds. Put on one zero, their energies agreed within 0.13 meV per atom in nine of ten, but about one magnetic run in fifty ended in another state."}, "notes": ["A learned potential took the relaxation's first steps, and DFT finished it. No distortion of lower symmetry was looked for, except any that an order of spins or orbitals brings, so the crystal may be unstable against one.", "The values with spin–orbit coupling rest on a further run, with no atom moved. All the others leave it out. With Pa to Cm we haven't tested the coupling's effect on the formation energy against measurement, and it can differ much between functionals and between programs.", "The hull is built from a list of measured and predicted phases of these elements, in the same method. Most of those were relaxed by a learned potential and then loosely by DFT, which in a few left the potential's cell as it was.", "In our tests the cohesive energies of 22 transition metals missed by 0.4 eV per atom on average, and a compound carries its elements' errors in proportion.", "In our tests the cohesive energies of Th to Cm missed by up to 1 eV per atom.", "A label such as O1 counts that element's sites, in the structure's order.", "The formation energy is relative to bcc K, tetragonal Pa, bcc Nb and O₂ molecules.", "Our list of phases has no other structure of this formula, so none was compared.", "Few compounds of Pa have been made, so a missing competing phase is likelier than usual.", "Protactinium has no stable isotope, so this crystal is radioactive.", "Where empty 5f levels set the gap, that in r²SCAN can be far narrower than a hybrid functional's, and we haven't tested it against measurement.", "With spin–orbit coupling a gap in r²SCAN is usually too narrow, so it needn't be nearer the real one than the gap without."], "values": {"formation_energy_eV_per_atom": -3.063, "energy_above_hull_meV_per_atom": 9, "cohesive_energy_eV_per_atom": 6.22, "band_gap_eV": 3.41, "gap_is_direct": false, "least_direct_gap_eV": 3.43, "density_g_per_cm3": 5.55, "volume_Å3_per_atom": 14.9, "magnetic_order": "none", "formation_energy_with_spin_orbit_eV_per_atom": -3.075, "band_gap_with_spin_orbit_eV": 3.23, "least_direct_gap_with_spin_orbit_eV": 3.41, "dimensions_of_bonding": 3, "is_polar": true, "nearest_neighbours_Å": {"Nb–O": 1.81, "Pa–O": 2.16, "K–O": 2.9}, "neighbours": {"K": "12 O at 2.90 to 3.10 Å [KO₁₂ cuboctahedron]", "Pa": "6 O (1 at 2.16, 1 at 2.17 and 4 at 2.18 Å) [PaO₆ octahedron]", "Nb": "6 O (1 at 1.81, 4 at 1.99 and 1 at 2.52 Å) [NbO₆ octahedron, uneven bonds, angles 82 to 98°]", "O1": "2 Pa at 2.16 and 2.17 Å (180° apart) and 4 K at 2.93 Å", "O2": "2 Nb at 1.81 and 2.52 Å (180° apart) and 4 K at 2.94 Å", "O3": "1 Nb at 1.99 Å, 1 Pa at 2.18 Å and 4 K (2 at 2.90 and 2 at 3.10 Å)"}, "shortest_distances_of_other_pairs_Å": {"K–Nb": 3.56, "K–Pa": 3.59}, "lowest_mixture_of_other_formulas": [{"formula": "KNbO3", "space_group": "R3m", "share_of_atoms": 0.5, "formation_energy_eV_per_atom": -2.777, "structure_is_from": "the Materials Project"}, {"formula": "KPaO3", "space_group": "Pm-3m", "share_of_atoms": 0.5, "formation_energy_eV_per_atom": -3.368, "structure_is_from": "the Materials Project"}], "energy_above_that_mixture_meV_per_atom": 9}, "structure": {"cell": {"a": 5.865, "c": 4.332}, "sites": [["K", "2c", 0.5, 0, 0], ["Pa", "1a", 0, 0, 0.4778], ["Nb", "1b", 0.5, 0.5, 0.5361], ["O", "1a", 0, 0, 0.9765], ["O", "1b", 0.5, 0.5, 0.9537], ["O", "4d", 0.2623, 0.2623, 0.4689]], "relaxed_in": "r²SCAN", "before_relaxation": {"source": "a calculated one from the Alexandria database", "space_group": "P4mm", "cell": {"a": 5.928, "c": 4.381}, "sites": [["K", "2c", 0.5, 0, 0], ["Pa", "1a", 0, 0, 0.4778], ["Nb", "1b", 0.5, 0.5, 0.5359], ["O", "1a", 0, 0, 0.9764], ["O", "1b", 0.5, 0.5, 0.9546], ["O", "4d", 0.2609, 0.2609, 0.4697]]}}, "notes_on_the_results": {"notes": ["Through its 6 O, Pa shares corners with 2 Pa (Pa–O–Pa 180°) and 4 Nb. Through its 6 O, Nb shares corners with 4 Pa and 2 Nb (Nb–O–Nb 180°). That count leaves out K.", "No moments survive from a start with parallel spins.", "The band gap is indirect, from Z to Γ. The least direct gap lies at Γ."]}, "run_times": {"relaxation_and_ground_state": ["The learned potential PET-MAD, first guess at the structure, which DFT may not use (10 atoms): 9 s on 4 vCPUs (AMD EPYC).", "r²SCAN single point, 3 runs (10 atoms): from 9 s (48 k-points) to 21 s (250 k-points) on 4 vCPUs (Intel Xeon), summing to 49 s.", "r²SCAN relaxation (10 atoms, 72 k-points, 5 steps): 17 s on 4 vCPUs (Intel Xeon).", "r²SCAN single point with band energies, 2 runs (10 atoms, 72 k-points): 11 s (bands at 13 k-points) and 22 s (bands at 67 k-points) on 4 vCPUs (Intel Xeon).", "r²SCAN+SOC single point with band energies (10 atoms, 48 k-points, bands at 10 k-points): 20 s on 4 vCPUs (Intel Xeon).", "r²SCAN+SOC single point with band energies (10 atoms, 48 k-points, with a search for the band edges over many further k-points): 8 s on 16 vCPUs (Intel Xeon).", "Together these used 11 vCPU-minutes."]}}